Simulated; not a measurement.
{"formula": "Ti5Mn4Ag", "space_group": "P4/mmm", "property": "electric field gradients and quadrupole couplings", "method": {"name": "r²SCAN", "program": "dft", "known_error": "In our tests on 74 crystals, none a known magnet or with a U, 83 quadrupole couplings lay typically 10% from the measured ones, but small ones can be far off, and in four salts with nearly degenerate d orbitals Fe's Mössbauer splittings were mostly 1.6 to 3 times too large."}, "notes": ["The gradients are for atoms at rest. Vzz is the tensor's principal value of largest size. A coupling is the size of eQVzz/h, for the isotope's tabulated quadrupole moment Q (Stone, IAEA, INDC(NDS)-0833, 2021). A site's number counts its element's sites in the structure's order.", "The gradients are those of the magnetic state, whose order, uneven filling of the orbitals or slight distortion can give a site a gradient or an asymmetry that the structure's symmetry forbids. Where it makes a site's atoms differ, the largest is given. An NQR line leaves out the hyperfine field of that order, which would split it.", "The remaining notes are on the crystal's structure and ground state.", "r²SCAN can give a metal moments that are too large, or that the real one lacks, and can choose the wrong order."], "caution": "Some of these results are doubtful; see the notes after them.", "values": {"sites": {"Ti1": {"Vzz_1e21_V_per_m2": 0.67, "asymmetry": 0.0, "isotope": "49Ti", "quadrupole_coupling_size_MHz": 4.02, "highest_NQR_line_MHz": 0.862}, "Ti2": {"Vzz_1e21_V_per_m2": -0.74, "asymmetry": 0.0, "isotope": "49Ti", "quadrupole_coupling_size_MHz": 4.41, "highest_NQR_line_MHz": 0.946}, "Ti3": {"Vzz_1e21_V_per_m2": 1.44, "asymmetry": 0.0, "isotope": "49Ti", "quadrupole_coupling_size_MHz": 8.57, "highest_NQR_line_MHz": 1.84}, "Mn1": {"Vzz_1e21_V_per_m2": -0.1, "asymmetry": 0.0, "Vzz_axis": "along c", "isotope": "55Mn", "quadrupole_coupling_size_MHz": 0.768, "highest_NQR_line_MHz": 0.23}, "Mn2": {"Vzz_1e21_V_per_m2": 1.95, "asymmetry": 0.0, "Vzz_axis": "along c", "isotope": "55Mn", "quadrupole_coupling_size_MHz": 15.5, "highest_NQR_line_MHz": 4.66}, "Ag": {"Vzz_1e21_V_per_m2": -6.27, "asymmetry": 0.0}}}, "structure": {"cell": {"a": 2.997, "c": 15.95}, "sites": [["Ti", "1a", 0, 0, 0], ["Ti", "2g", 0, 0, 0.1957], ["Ti", "2g", 0, 0, 0.3747], ["Mn", "2h", 0.5, 0.5, 0.0955], ["Mn", "2h", 0.5, 0.5, 0.289], ["Ag", "1d", 0.5, 0.5, 0.5]], "relaxed_in": "r²SCAN", "starting_structure": "a calculated one from the Alexandria database"}, "ground_state": {"method": "r²SCAN", "program": "dft", "energy_above_hull_meV_per_atom": 12, "magnetic_order": "ferrimagnetic", "kind_of_order_is_decided_in_this_method": false}, "notes_on_the_results": {"notes": ["At Mn1, a coarser mesh of k-points changes the gradient by 15%.", "By Löwdin's projections, Mn1's d orbitals hold 5.90 electrons, and dxy + dx²−y² − (dxz + dyz)/2 − dz² is −0.01, with z along the axis of Vzz; Mn2's d orbitals hold 6.05 electrons, and dxy + dx²−y² − (dxz + dyz)/2 − dz² is −0.05, with z along the axis of Vzz. These counts move charge from anions to cations, so they compare only between sites with like neighbours, and to about 0.03 electron. A positive imbalance makes Vzz more positive, but uneven p orbitals, which aren't counted, often outweigh it.", "At Ti1, Ti2, Ti3 and Ag, a coarser mesh of k-points may change the gradient by up to a quarter, or by 0.04 × 10²¹ V/m² where it is small.", "The remaining notes are on the crystal's structure and ground state.", "The magnetic order is undecided, since the lowest states are too close to rank with confidence."]}, "run_times": {"this_property": ["r²SCAN single point with electric field gradients, 2 runs (10 atoms, spin-polarised): 74 s (1,350 k-points) and 94 s (2,888 k-points) on 16 vCPUs (AMD EPYC).", "r²SCAN single point (10 atoms, 576 k-points, spin-polarised): 2.0 min on 4 vCPUs (AMD EPYC).", "Together these used 53 vCPU-minutes."]}}